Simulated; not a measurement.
{"step": "CN* → C* + N*", "face": "Al₃Ti(110)", "about": "Part of a network of reactions for the thermal atomic layer deposition of Al3Ti on itself. The slab was cut from the crystal at rev-vdW-DF2's lattice (a = 3.833, c = 8.610 Å), and is 8.1 Å thick, with its lowest 57% of atoms held and Al outermost. In rev-vdW-DF2 it had the lowest surface energy of 23 endings of 9 low-index faces that aren't polar, each in its smallest cell, at chemical potentials midway between those of the film's equilibria with its two neighbouring solids. In rev-vdW-DF2's tests of this slab with Cl, CO and an adatom, a finer k-mesh than the energies' moved an energy of adsorption by up to 0.03 eV (1.9%), a wider cell (where the site was the same) by 0.007 eV (0.5%), and more held layers by 0.07 eV (4.5%), where the percentages are of those energies' mean size.", "method": "Plane-wave PAW DFT in our DFT code. rev-vdW-DF2 made the structures and vibrations, from starts that learned potentials proposed, and r²SCAN+rVV10, optB88-vdW and RPBE are single points on those structures. optB88-vdW is close kin to rev-vdW-DF2, so their agreement shows little, and RPBE has no dispersion, so it binds large fragments too weakly. A star marks what is adsorbed. Each fragment is alone in its cell on a clean face, where a film that grows is crowded and rough. Energies are electronic, with no zero-point energy unless they say so. The slab is Al66Ti18, with its lowest 48 atoms held, in a cell of 1.40 nm² by 22.5 Å, with a dipole correction. Its k-mesh is 2×2 shifted for structures and 3×3 shifted for energies, which are extrapolated from a Gaussian smearing of 0.2 eV. Each energy had a search for lower electronic states. rev-vdW-DF2's also tested for a magnet, and the other methods have spin only where it found one. Wavenumbers are with the slab held still, so by the reduced mass the stretch of a bond to one of its atoms is too low, by up to about half where that atom is much the lighter. Reactants and products are each at their lowest found, and apart, from runs that aren't among those timed here. Atoms count as bonded within 1.22 times the sum of their covalent radii plus 0.1 Å, and hollows of different stacking aren't told apart.", "search": "The learned potential PET-MAD began 18 scans and 40 guesses with the bonds half made, and refined the lowest, which it also tried at 24 other places. Another learned potential climbed from 32 copies of the lowest tops. DFT tried 2 of the lowest paths, and a lower one may exist. Moves between sites and conformers are taken to be faster than the step. One calculator jumped between all these structures, which is the likely cause of any warning on its trajectory's energy.", "known_errors": ["Against 15 barriers of small molecules on Ru, Rh, Ir and NiAl, derived from measurements (three are those of functionals that match molecular beams, one of them RPBE), the mean absolute error was 0.41 eV (46% of the mean size) in rev-vdW-DF2, 0.50 (55%) in r²SCAN+rVV10, 0.35 (39%) in optB88-vdW and 0.16 (18%) in RPBE. On average rev-vdW-DF2 put the 7 from the gas 0.56 eV (77%) too low, the 5 splittings on the surface 0.29 eV (31%) too low and the 3 recombinations 0.28 eV (22%) too high. In rev-vdW-DF2, 29 differences between them of over 0.2 eV (0.87 on average) were 58% off, and 86% had the right sign. So rev-vdW-DF2 missed our pass mark (0.2 eV and 25%, with differences under 50% off and 85% right in sign). RPBE met it. Trends between faces are barely tested. No measured case had a halogen, a precursor or a large ligand, or was on Mo or a silicide.", "A random 162 steps were searched again on PET-MAD alone, about three times as hard and from another seed. In rev-vdW-DF2 its top was over 0.1 eV lower (about 14% of a typical barrier) in 24, and that much higher in 11. Only 10 of the lower ones were converged saddles that lead to the products, and those were at most 0.5 eV lower.", "As a test of the program alone, VASP made r²SCAN+rVV10 single points on the same structures for 1099 steps of smaller fragments without spin. Its barriers differed from our DFT code's by a mean 0.004 eV (0.6% of their mean size), and by at most 0.03."], "outcome": "The top is a saddle that was converged on DFT's forces, with a negative curvature along its mode. DFT relaxations from its two sides gave the structures before and after it. Those could stop at 0.05 eV/Å, so either may be a shelf and no true minimum.", "top_above_the_reactants_eV": {"rev-vdW-DF2": 1.0, "r²SCAN+rVV10": 1.03, "optB88-vdW": 0.91, "RPBE": 1.07, "range": "0.16 eV, 16% of their mean size (0.12 eV without RPBE)"}, "reaction_energy_eV": {"rev-vdW-DF2": -0.38, "r²SCAN+rVV10": -0.45, "optB88-vdW": -0.5, "RPBE": -0.23, "range": "0.27 eV, 69% of their mean size (0.12 eV without RPBE)", "signs": "agree"}, "rates": {"about": "By transition-state theory, at kT/h over the highest in free energy of the top and the two sides, with no tunnelling, diffusion or count of equivalent paths. Where two fragments meet, a constant is per site, and is to be multiplied by both coverages. The adsorbate's atoms vibrate harmonically on a rigid slab, with imaginary modes and those under 50 cm⁻¹ raised to that, which understates the entropy of what is loosely bound.", "°C": [200, 300, 400], "forward": {"rev-vdW-DF2_zero_point_change_to_the_top_eV": -0.04, "rev-vdW-DF2_prefactor_over_the_top_at_300_°C_per_s": "7.3e+12", "log10_rate_constant_per_s": {"rev-vdW-DF2": [2.6, 4.4, 5.7], "r²SCAN+rVV10": [2.2, 4.1, 5.5], "optB88-vdW": [3.5, 5.2, 6.4], "RPBE": [1.9, 3.8, 5.2], "range": [1.6, 1.4, 1.2], "range_without_RPBE": [1.3, 1.1, 0.9]}}, "backward": {"rev-vdW-DF2_zero_point_change_to_the_top_eV": -0.04, "rev-vdW-DF2_prefactor_over_the_top_at_300_°C_per_s": "1.0e+13", "log10_rate_constant_per_s": {"rev-vdW-DF2": [-1.3, 1.3, 3.0], "r²SCAN+rVV10": [-2.4, 0.3, 2.2], "optB88-vdW": [-1.7, 0.9, 2.8], "RPBE": [-0.4, 2.0, 3.6], "range": [2.0, 1.7, 1.4], "range_without_RPBE": [1.1, 1.0, 0.8]}}}, "in_rev-vdW-DF2": {"apart": {"CN*": "C to 2 Al and 1 Ti; N to 2 Al and 1 Ti", "C*": "C to 3 Al and 1 Ti", "N*": "N to 2 Al and 1 Ti"}, "along_the_path": {"before": {"eV_against_the_top_on_the_structures_mesh": -0.99, "parting_C1–N2_Å": 1.4, "bonded": "C to 2 Al and 1 Ti; N to 2 Al and 1 Ti"}, "top": {"eV_against_the_top_on_the_structures_mesh": 0.0, "parting_C1–N2_Å": 2.02, "bonded": "C to 2 Al and 1 Ti; N to 2 Al and 1 Ti"}, "after": {"eV_against_the_top_on_the_structures_mesh": -0.96, "parting_C1–N2_Å": 2.93, "bonded": "C to 2 Al and 1 Ti; N to 2 Al and 1 Ti"}}, "at_the_top": {"bonds_to_the_slab_Å": {"C1–Al(s)": [1.96, 1.96], "C1–Ti(s)": [1.98], "N2–Al(s)": [1.88, 1.88], "N2–Ti(s)": [2.05]}, "bader_charge_e": -3.56, "bader_charges_e": {"C1": -1.76, "N2": -1.8}, "work_function_eV": {"clean": 4.3, "with_it": 4.33}, "d_band_centre_of_the_bonded_atoms_when_clean_eV": 1.23, "largest_move_of_a_slab_atom_Å": 0.2, "wavenumbers_cm-1": "359i 332 445 509 512 581", "structure_Å": "C1 0.00 0.00 0.52; N2 0.00 2.02 0.56; Ti(s) 0.00 0.97 -1.21; Al(s) -1.46 -1.25 0.16; Al(s) 1.47 -1.25 0.15; Al(s) 1.46 3.12 0.13; Al(s) -1.46 3.12 0.13"}}, "run_times": ["a search for a fragment's poses with the learned potential PET-MAD (86 atoms): 164 s on 16 vCPUs (Intel Xeon).", "a search for a step's saddles with the learned potential PET-MAD (86 atoms): 565 s on 16 vCPUs (AMD EPYC).", "rev-vdW-DF2 search for a saddle and its ends in our DFT code, with the learned potential PET-MAD choosing the steps (86 atoms): 287 s on 16 vCPUs (AMD EPYC).", "rev-vdW-DF2 relaxation of a slab in our DFT code (84 atoms): 22 s on 16 vCPUs (AMD EPYC).", "rev-vdW-DF2 single point on a slab in our DFT code, with a search for lower electronic states, 3 runs (84 to 86 atoms): 23 to 285 s each on 16 vCPUs (AMD EPYC).", "r²SCAN+rVV10 single point on a slab in our DFT code, with a search for lower electronic states, 2 runs (84 to 86 atoms): 110 to 114 s each on 16 vCPUs (AMD EPYC).", "optB88-vdW single point on a slab in our DFT code, with a search for lower electronic states, 2 runs (84 to 86 atoms): 43 to 56 s each on 16 vCPUs (AMD EPYC).", "RPBE single point on a slab in our DFT code, with a search for lower electronic states, 2 runs (84 to 86 atoms): 27 to 31 s each on 16 vCPUs (AMD EPYC).", "searches for saddles and their ends with a learned potential, and not DFT (86 atoms): 28 s on one shared H100.", "rev-vdW-DF2 force constants of an adsorbate by finite differences in our DFT code (86 atoms): 111 s on 16 vCPUs (AMD EPYC)."]}